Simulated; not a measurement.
{"formula": "V2Ni3Ir4", "space_group": "C2/m", "property": "Bader charges", "method": {"name": "r²SCAN, with Bader's analysis of the density", "program": "our DFT code", "known_error": "In our tests on over 100 crystals, our DFT code's and VASP's mean charges of an element differed by 0.01 e in the median, and by about 0.3 e at most, in perchlorates, where our DFT code's match a calculation with all the electrons."}, "notes": ["A Bader charge is not an oxidation state: in a salt it's usually smaller, and in an alloy it also counts how the atoms share the space.", "Our own script averages the atoms' charges, and gives any maximum of the density on a bond between two like atoms of a non-metal or metalloid to those atoms.", "Electrons between the atoms, as in an electride, count as an atom's unless the density has a maximum there.", "The values leave out spin–orbit coupling."], "caution": "The crystal's structure or ground state is in some doubt; see the notes after the results.", "structure": {"cell": {"a": 8.094, "b": 3.771, "c": 7.808, "beta": 105.67}, "sites": [["V", "4i", 0.3309, 0, 0.7821], ["Ni", "2a", 0, 0, 0], ["Ni", "4i", 0.3339, 0, 0.4518], ["Ir", "4i", 0.0055, 0, 0.338], ["Ir", "4i", 0.3372, 0, 0.1133]], "relaxed_in": "r²SCAN", "starting_structure": "a calculated one from the Alexandria database"}, "values": {"mean_charges_e": {"V": 1.33, "Ni": 0.05, "Ir": -0.7}, "mean_basin_volumes_Å3": {"V": 8.6, "Ni": 10.5, "Ir": 16.5}}, "ground_state": {"method": "r²SCAN", "program": "our DFT code", "energy_above_hull_meV_per_atom": 66, "magnetic_order": "ferromagnetic"}, "notes_on_the_results": {"notes": ["The remaining notes are on the crystal's structure and ground state.", "DFT often gives a metal weak moments that the real one lacks, so this one's may not be real."]}, "run_times": {"this_property": ["Our DFT code, r²SCAN single point with Bader charges (9 atoms, 864 k-points, spin-polarised): 44 s on 16 vCPUs (AMD EPYC)."]}}